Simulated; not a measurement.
{"material": "amorphous Al₀.₉Nb₀.₁O₁.₆ on 4H-SiC", "family": "amorphous insulators on GaN and silicon carbide", "design": {"channel": "4H-SiC", "host": "Al", "guest": "Nb", "share": 0.1, "nitrogen": 0}, "what": "one cell of amorphous Al₀.₉Nb₀.₁O₁.₆", "formula": "Al41Nb5O74", "method": "Quenched from the melt with the learned potential PET-MAD, which also gave the vibrations, and relaxed with its cell in r²SCAN (our DFT code). The gap with vibrations is from one snapshot, so its difference from the gap at rest is noisy. A gap is at Γ. It passes over one filled level for every 20 anions, and up to as many empty ones that are spread over fewer than ten atoms. Our DFT code is version 0.2.0, and VASP is version 6.6.1, in our patched build r10. PET-MAD gives forces in two ways, as the gradient of its energy and by a quicker direct prediction, which needn't agree with it. This cell was quenched with the gradient, and the glasses in the method's own check against measurements with the direct forces. The optical permittivity is from r²SCAN in VASP.", "check_against_measurements": {"summary": "Barriers for holes were compared with 18 photoemission values from three groups, mostly of simple oxides on GaN. A change of insulator within one group's values was 0.63 eV off, against 1.03 eV for predicting no change, but among the metal oxides alone it was hardly better than predicting no change. Barriers for electrons failed the same check (1.6 eV off, no better than no change), and oxynitrides, the interface's own dipole and the other properties are unchecked.", "properties": {"barrier for holes": {"bar": "missed, with an error in a change of 0.63 eV, where 0.5 was allowed and predicting no change gives 1.03", "least_change_taken_as_resolved": "0.65 eV"}}, "failed": {"barrier for electrons": "an error in a change of 1.63 eV, against a bar of 0.50 and 1.60 for predicting no change"}}, "known_limit": "Against 12 measured cases on GaN and SiC, ten of this method's conduction edges were within about 0.8 eV, as often high as low. MgO's was about 3 eV too low, and that of an oxide of Al and Ti 1.5 eV too high. So a change in the barrier for electrons between insulators was no better than predicting none.", "caveats": ["By our own rule, a cell is partly crystallised if its cations' strongest Bragg peak is over half a perfect crystal's. Glassy ones have 0.15 to 0.4 of it, and some lie between.", "The hybrid's gaps of these glasses can miss those of real films by about 2 eV either way. Silica's is 9.9 eV against a measured 8.9 (Afanas'ev and Stesmans, 2000), and MgO's barriers on GaN are 2.3 eV for holes and 0.1 for electrons, against a measured 1.2 and 2.8 (Supardan and colleagues, 2019)."], "quench_ps": 13.8, "partly_crystallised": false, "density_g_cm3": 3.222, "optical_permittivity_zz": 2.908, "gap_ev": {"r2scan": 4.393, "hse06": 5.529, "dielectric_dependent_pbe0": 7.223, "dielectric_dependent_pbe0_with_vibrations": 7.025}, "cations": {"Al": {"anions_around": 4.463, "median_bond_angstrom": 1.796}, "Nb": {"anions_around": 5.4, "median_bond_angstrom": 1.928}}, "largest_force_left_ev_angstrom": 0.024, "structure_from_learned_potential": {"lattice_angstrom": [[11.253, 0.0, 0.0], [0.0, 11.253, 0.0], [0.0, 0.0, 11.253]], "sites_fractional": [["Al", 0.6266, 0.3772, 0.0563], ["O", 0.08, 0.2729, 0.8543], ["Al", 0.8299, 0.5963, 0.4346], ["O", 0.6474, 0.1009, 0.6398], ["O", 0.5799, 0.7012, 0.2096], ["O", 0.3521, 0.3117, 0.935], ["O", 0.8005, 0.5153, 0.3017], ["Al", 0.496, 0.7022, 0.6322], ["O", 0.8034, 0.1029, 0.3577], ["Al", 0.3113, 0.6332, 0.2182], ["O", 0.7168, 0.3349, 0.9244], ["Nb", 0.1053, 0.1669, 0.2524], ["O", 0.5382, 0.4794, 0.9606], ["O", 0.7366, 0.9296, 0.8286], ["Al", 0.7592, 0.8694, 0.3854], ["O", 0.1937, 0.4436, 0.0046], ["O", 0.7536, 0.5345, 0.7975], ["O", 0.0278, 0.8203, 0.2551], ["O", 0.1894, 0.9312, 0.9712], ["O", 0.572, 0.8597, 0.6424], ["O", 0.6847, 0.274, 0.3208], ["O", 0.8425, 0.6752, 0.1322], ["O", 0.3827, 0.7744, 0.9728], ["O", 0.5305, 0.6735, 0.7845], ["O", 0.8838, 0.3596, 0.7433], ["Al", 0.6862, 0.9942, 0.1623], ["Al", 0.5403, 0.2268, 0.6263], ["O", 0.3458, 0.5449, 0.8314], ["Al", 0.8035, 0.224, 0.2216], ["Al", 0.965, 0.7728, 0.1182], ["Al", 0.8582, 0.5061, 0.1456], ["O", 0.5861, 0.5091, 0.4078], ["Al", 0.9077, 0.4938, 0.8343], ["O", 0.1344, 0.7169, 0.6163], ["O", 0.4059, 0.0284, 0.0735], ["O", 0.2751, 0.1165, 0.8781], ["Al", 0.2495, 0.0526, 0.0547], ["Al", 0.356, 0.4678, 0.9682], ["O", 0.8118, 0.5094, 0.5548], ["O", 0.085, 0.2665, 0.6137], ["O", 0.5632, 0.1485, 0.8564], ["Al", 0.3799, 0.236, 0.4028], ["Al", 0.3153, 0.0627, 0.5907], ["O", 0.959, 0.2121, 0.2034], ["Al", 0.4334, 0.5065, 0.4491], ["O", 0.9744, 0.6563, 0.4572], ["O", 0.3434, 0.3829, 0.4453], ["O", 0.9112, 0.1116, 0.6089], ["Al", 0.0826, 0.5632, 0.5833], ["O", 0.7622, 0.8761, 0.2275], ["Al", 0.0792, 0.7107, 0.7642], ["O", 0.2164, 0.9644, 0.6717], ["O", 0.5106, 0.7437, 0.4771], ["O", 0.203, 0.7327, 0.8545], ["Al", 0.1795, 0.8718, 0.2701], ["Al", 0.0148, 0.7983, 0.4156], ["Al", 0.0848, 0.5316, 0.0736], ["Al", 0.7554, 0.4288, 0.6677], ["Al", 0.7013, 0.76, 0.1226], ["Al", 0.6255, 0.5869, 0.8704], ["O", 0.9403, 0.5082, 0.9864], ["O", 0.8988, 0.9003, 0.4538], ["Al", 0.4722, 0.903, 0.9967], ["Al", 0.4021, 0.2028, 0.8244], ["Al", 0.1937, 0.3426, 0.522], ["O", 0.7278, 0.7175, 0.407], ["O", 0.3719, 0.2028, 0.2553], ["O", 0.6387, 0.9617, 0.4319], ["O", 0.1826, 0.5549, 0.2276], ["O", 0.368, 0.9412, 0.5044], ["O", 0.6381, 0.3415, 0.6424], ["O", 0.4144, 0.3164, 0.7081], ["O", 0.3799, 0.5728, 0.0898], ["O", 0.9168, 0.891, 0.0199], ["O", 0.84, 0.1284, 0.8585], ["O", 0.215, 0.4644, 0.6318], ["O", 0.1696, 0.8408, 0.4277], ["O", 0.2674, 0.7814, 0.1769], ["O", 0.1932, 0.0117, 0.2048], ["Al", 0.1006, 0.4541, 0.3091], ["O", 0.5644, 0.2353, 0.069], ["Nb", 0.7048, 0.1795, 0.9417], ["Al", 0.9168, 0.0617, 0.4626], ["Al", 0.5756, 0.663, 0.361], ["O", 0.3549, 0.7606, 0.672], ["O", 0.9988, 0.463, 0.1926], ["Nb", 0.5979, 0.987, 0.7472], ["Nb", 0.9833, 0.217, 0.7271], ["O", 0.7633, 0.1162, 0.1002], ["O", 0.2705, 0.1847, 0.5057], ["O", 0.401, 0.6131, 0.3399], ["O", 0.4308, 0.1048, 0.687], ["O", 0.5808, 0.0697, 0.2469], ["O", 0.0514, 0.083, 0.3847], ["O", 0.7744, 0.3667, 0.1353], ["O", 0.4745, 0.9378, 0.8479], ["O", 0.1746, 0.1896, 0.0801], ["Al", 0.5359, 0.5909, 0.0981], ["Al", 0.3569, 0.4633, 0.6967], ["O", 0.6473, 0.664, 0.0053], ["O", 0.6175, 0.8966, 0.0603], ["Al", 0.643, 0.1273, 0.3865], ["O", 0.0859, 0.6941, 0.051], ["Al", 0.2467, 0.8308, 0.5768], ["O", 0.9676, 0.817, 0.7899], ["Al", 0.2218, 0.7786, 0.0097], ["Al", 0.6705, 0.4271, 0.3036], ["Al", 0.4747, 0.1458, 0.1602], ["Al", 0.3639, 0.7062, 0.8239], ["O", 0.5804, 0.4643, 0.1789], ["O", 0.1562, 0.3061, 0.3246], ["O", 0.5168, 0.1898, 0.4682], ["O", 0.0363, 0.0453, 0.8131], ["O", 0.0113, 0.5707, 0.7382], ["Al", 0.1932, 0.2885, 0.9586], ["Nb", 0.903, 0.9469, 0.8655], ["O", 0.0883, 0.4596, 0.4626], ["Al", 0.5164, 0.8968, 0.4991], ["Al", 0.1864, 0.0001, 0.8235], ["O", 0.4458, 0.5511, 0.5984]]}, "structure_after_r2scan": {"lattice_angstrom": [[11.271, 0.157, -0.099], [0.157, 11.254, 0.122], [-0.099, 0.122, 11.196]], "sites_fractional": [["Al", 0.6258, 0.3766, 0.0582], ["O", 0.0746, 0.2744, 0.8578], ["Al", 0.8314, 0.5936, 0.4329], ["O", 0.6465, 0.0995, 0.6436], ["O", 0.5788, 0.7001, 0.2095], ["O", 0.3524, 0.3116, 0.9345], ["O", 0.7997, 0.5146, 0.3002], ["Al", 0.4942, 0.7026, 0.6325], ["O", 0.8041, 0.0983, 0.3547], ["Al", 0.3098, 0.6293, 0.2181], ["O", 0.7132, 0.3349, 0.923], ["Nb", 0.1044, 0.165, 0.2523], ["O", 0.5377, 0.4814, 0.9613], ["O", 0.7358, 0.9337, 0.8354], ["Al", 0.7608, 0.8677, 0.389], ["O", 0.1925, 0.4435, 0.0026], ["O", 0.7517, 0.5355, 0.7945], ["O", 0.0283, 0.8163, 0.257], ["O", 0.1925, 0.9334, 0.9711], ["O", 0.57, 0.8595, 0.6446], ["O", 0.6865, 0.2737, 0.321], ["O", 0.8444, 0.676, 0.1315], ["O", 0.384, 0.7738, 0.9741], ["O", 0.5283, 0.6738, 0.7864], ["O", 0.8829, 0.3608, 0.7429], ["Al", 0.6874, 0.9929, 0.1617], ["Al", 0.5408, 0.2275, 0.6248], ["O", 0.345, 0.5464, 0.8317], ["Al", 0.8025, 0.221, 0.2207], ["Al", 0.9654, 0.7718, 0.1189], ["Al", 0.8575, 0.5054, 0.1434], ["O", 0.5881, 0.5092, 0.4105], ["Al", 0.9082, 0.4941, 0.8307], ["O", 0.1305, 0.7206, 0.6149], ["O", 0.4055, 0.0288, 0.0743], ["O", 0.2728, 0.1214, 0.8731], ["Al", 0.2485, 0.0512, 0.0581], ["Al", 0.3532, 0.4667, 0.9697], ["O", 0.8125, 0.5051, 0.5529], ["O", 0.0922, 0.2652, 0.6198], ["O", 0.5606, 0.1468, 0.8587], ["Al", 0.3786, 0.2401, 0.3989], ["Al", 0.3159, 0.0637, 0.5898], ["O", 0.9573, 0.2111, 0.2015], ["Al", 0.436, 0.5061, 0.4506], ["O", 0.9751, 0.6524, 0.4584], ["O", 0.344, 0.3864, 0.4449], ["O", 0.9133, 0.1169, 0.6052], ["Al", 0.081, 0.5642, 0.5809], ["O", 0.7623, 0.8722, 0.2301], ["Al", 0.0774, 0.7111, 0.7635], ["O", 0.2169, 0.9677, 0.67], ["O", 0.5113, 0.7462, 0.4774], ["O", 0.2025, 0.7357, 0.8534], ["Al", 0.1783, 0.8679, 0.2701], ["Al", 0.0181, 0.7947, 0.4197], ["Al", 0.0834, 0.5312, 0.0721], ["Al", 0.7522, 0.4289, 0.6667], ["Al", 0.7004, 0.7578, 0.1245], ["Al", 0.6264, 0.5856, 0.8724], ["O", 0.9388, 0.5099, 0.9839], ["O", 0.9016, 0.8975, 0.4572], ["Al", 0.4707, 0.9025, 0.9977], ["Al", 0.4013, 0.2026, 0.8236], ["Al", 0.1976, 0.3435, 0.5294], ["O", 0.7277, 0.7163, 0.4093], ["O", 0.3731, 0.2059, 0.2519], ["O", 0.6406, 0.9616, 0.4352], ["O", 0.1841, 0.551, 0.2274], ["O", 0.3675, 0.9448, 0.5026], ["O", 0.638, 0.3403, 0.642], ["O", 0.4157, 0.3173, 0.7069], ["O", 0.3776, 0.5706, 0.0899], ["O", 0.9221, 0.8963, 0.0218], ["O", 0.8398, 0.1302, 0.8553], ["O", 0.216, 0.4674, 0.6337], ["O", 0.1716, 0.8382, 0.4276], ["O", 0.2651, 0.7787, 0.1757], ["O", 0.1925, 0.0087, 0.2061], ["Al", 0.103, 0.4514, 0.3088], ["O", 0.5651, 0.236, 0.0686], ["Nb", 0.7047, 0.1798, 0.9388], ["Al", 0.9195, 0.0593, 0.4619], ["Al", 0.5747, 0.6643, 0.3627], ["O", 0.3531, 0.7609, 0.6713], ["O", 0.9995, 0.4643, 0.1921], ["Nb", 0.5936, 0.9855, 0.7488], ["Nb", 0.9843, 0.2174, 0.727], ["O", 0.764, 0.1137, 0.0991], ["O", 0.2728, 0.1895, 0.5046], ["O", 0.4014, 0.6157, 0.3414], ["O", 0.4317, 0.105, 0.6858], ["O", 0.5829, 0.0697, 0.2454], ["O", 0.054, 0.0803, 0.3869], ["O", 0.7748, 0.3676, 0.1338], ["O", 0.4697, 0.9391, 0.8484], ["O", 0.1751, 0.1892, 0.0799], ["Al", 0.5338, 0.5915, 0.0977], ["Al", 0.3584, 0.4659, 0.6984], ["O", 0.6484, 0.6604, 0.0077], ["O", 0.6173, 0.8959, 0.0609], ["Al", 0.6437, 0.1268, 0.3852], ["O", 0.0856, 0.6943, 0.0489], ["Al", 0.2442, 0.8336, 0.5771], ["O", 0.9646, 0.8184, 0.7901], ["Al", 0.2216, 0.7784, 0.0092], ["Al", 0.6717, 0.4276, 0.3063], ["Al", 0.4741, 0.1473, 0.1571], ["Al", 0.3639, 0.7069, 0.8251], ["O", 0.5783, 0.4625, 0.1809], ["O", 0.1581, 0.3026, 0.3189], ["O", 0.5178, 0.1918, 0.4657], ["O", 0.0366, 0.0456, 0.8112], ["O", 0.0109, 0.5722, 0.7362], ["Al", 0.1938, 0.2884, 0.9567], ["Nb", 0.9037, 0.9495, 0.8653], ["O", 0.0895, 0.4561, 0.4626], ["Al", 0.5165, 0.8991, 0.4983], ["Al", 0.1885, 0.0031, 0.8223], ["O", 0.4462, 0.552, 0.5995]]}, "run_times": ["r²SCAN and HSE06 on the channel's crystal in our DFT code (8 atoms): 8 s on 16 vCPUs (Intel Xeon).", "melt and quench of the insulator on the channel with PET-MAD, 10 runs (289 atoms): 871 to 1,598 s each on 16 vCPUs (AMD EPYC, Intel Xeon).", "r²SCAN relaxation of the stack in our DFT code, 10 runs (385 atoms): 199 to 617 s each on 16 vCPUs (AMD EPYC, Intel Xeon).", "melt, quench and vibrations of the glass with PET-MAD, on its energy's gradient, 6 runs (120 atoms): 4,209 to 6,207 s each on 4 vCPUs (AMD EPYC).", "r²SCAN relaxation of the glass in our DFT code, 6 runs (120 atoms): 85 to 287 s each on 16 vCPUs (AMD EPYC, Intel Xeon).", "levels of the glass in our DFT code, once with HSE06 and twice with dielectric-dependent PBE0, 6 runs (120 atoms): 135 to 245 s each on 16 vCPUs (AMD EPYC)."]}